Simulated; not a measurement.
{"formula": "C4H15NO12Si5", "space_group": "P2_1", "property": "band gap", "method": {"name": "HSE06, without phonons or spin–orbit coupling, but for the values that name the coupling", "program": "dft"}, "caution": "The crystal's structure or ground state is in some doubt; see the notes after the results.", "structure": {"cell": {"a": 8.563, "b": 9.174, "c": 8.865, "beta": 93.79}, "sites": [["N", "2a", 0.2411, -0.0086, 0.2279], ["H", "2a", -0.0041, 0.9689, 0.2145], ["H", "2a", 0.0735, 1.0465, 0.0514], ["H", "2a", 0.1406, 0.145, 0.3701], ["H", "2a", 0.0947, 0.8548, 0.0884], ["H", "2a", 0.2206, 0.2186, 0.205], ["H", "2a", 0.166, 0.5172, 0.1448], ["H", "2a", 0.1635, 0.8826, 0.4181], ["H", "2a", 0.2767, 0.3483, 0.9796], ["H", "2a", 0.2837, 0.6018, 0.9614], ["H", "2a", 0.3546, 0.0687, 0.0414], ["H", "2a", 0.3482, 0.159, 0.3611], ["H", "2a", 0.2683, 0.7727, 0.2934], ["H", "2a", 0.373, 0.8763, 0.0745], ["H", "2a", 0.372, -0.1007, 0.4153], ["H", "2a", 0.4821, 0.0017, 0.1939], ["Si", "2a", 0.0278, 1.0074, 0.6791], ["Si", "2a", 0.2667, 0.7601, 0.7464], ["Si", "2a", 0.2695, 0.5031, 0.5288], ["Si", "2a", 0.2888, 0.2319, 0.7511], ["Si", "2a", 0.456, 0.4948, 0.2281], ["C", "2a", 0.09, 0.9632, 0.1382], ["C", "2a", 0.2372, 0.1399, 0.2966], ["C", "2a", 0.2631, 0.8784, 0.3483], ["C", "2a", 0.3731, -0.0162, 0.1263], ["O", "2a", 0.0638, 0.5551, 0.1782], ["O", "2a", 0.0845, 0.5031, 0.477], ["O", "2a", 0.1087, 0.8478, 0.6912], ["O", "2a", 0.1637, 0.1273, 0.6585], ["O", "2a", 0.2301, 0.2672, 0.9156], ["O", "2a", 0.2246, 0.6716, 0.893], ["O", "2a", 0.3314, 0.4819, 0.0881], ["O", "2a", 0.3165, 0.6575, 0.607], ["O", "2a", 0.3078, 0.378, 0.6524], ["O", "2a", 0.3742, 0.4744, 0.3882], ["O", "2a", 0.4098, 0.8714, 0.7789], ["O", "2a", 0.4589, 0.1538, 0.7636]], "relaxed_in": "r²SCAN+rVV10", "starting_structure": "a calculated one from the Open Quantum Materials Database"}, "values": {"band_gap_eV": 7.34, "gap_type": "direct", "valence_top_at": "Γ", "conduction_bottom_at": "Γ", "least_direct_gap_eV": 7.34, "band_gap_with_spin_orbit_eV": 7.33}, "ground_state": {"method": "r²SCAN+rVV10", "program": "dft", "energy_above_hull_meV_per_atom": 57, "band_gap_eV": 6.06, "magnetic_order": "none"}, "notes_on_the_results": {"notes": ["The gap with spin–orbit coupling is HSE06's, less the 0.01 eV that the coupling takes from the gap in r²SCAN on this structure.", "The remaining notes are on the crystal's structure and ground state.", "The crystal's relaxation moved far from the starting structure."], "on_the_method": {"known_error": "In our tests on 19 crystals other than halides to which it gave over 6 eV, HSE06 missed the measured gap, mostly an edge of absorption, by 0.65 eV on average, and was usually too narrow."}}, "run_times": {"this_property": ["HSE06 single point with band energies (74 atoms, 8 k-points, bands at 4 k-points): 39 s on 32 vCPUs (AMD EPYC).", "r²SCAN single point, 2 runs (74 atoms): 14 s (16 k-points) and 31 s (60 k-points) on 16 vCPUs (AMD EPYC).", "r²SCAN single point with band energies, 2 runs (74 atoms, 16 k-points): 18 s (bands at 6 k-points) and 52 s (bands at 68 k-points) on 16 vCPUs (AMD EPYC).", "r²SCAN+SOC single point with band energies (74 atoms, 16 k-points, with a search for the band edges over many further k-points): 3.3 min on 16 vCPUs (AMD EPYC).", "Together these used 1.7 vCPU-hours.", "Of these, the runs added for a study of the band edges with spin–orbit coupling (methods run: r²SCAN, r²SCAN+SOC) used 83 vCPU-minutes.", "A calculation may also rest on runs that weren't added for it."]}}